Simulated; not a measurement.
{"formula": "CoNi5Pt2", "space_group": "C2/m", "property": "orbital make-up of the electronic states", "method": {"name": "r²SCAN, with Löwdin's projections of the states", "program": "our DFT code", "known_error": "In our tests on 61 crystals, our DFT code and VASP agreed within 0.05 eV on a centre and 1 point on a share nine times in ten, but another choice of orbitals often changes a share by 10 to 60% of itself, and typically moves a centre by 0.1 eV, or by 0.3 for an early metal's d and 0.7 for a metal's p."}, "notes": ["Our DFT code projects the states on free atoms' orbitals, made orthogonal by Löwdin's method, and our own script averages over energy, so counts and shares are approximate.", "A shell's centre is the mean energy of the middle 80% of its filled states, over all its element's atoms, and its marks are the means around their 10% and 90% points. Its count includes its share of the bonds, so a formally empty shell has one too.", "Energies are from the Fermi level, and states are counted down to −12 eV. A shell may have gaps between its marks, so its centre is a mean and needn't be a level. Weight in a distant band can pull a mark far out, and the centre too.", "Densities of states are of both spins, and are converged to about 5%, except beside narrow peaks and in dips. Those at the Fermi level are averaged over about 0.1 eV, so beside a steep edge they take in its tail.", "The rest of the states lies in shells that aren't named, such as most elements' outer s, or in no orbital, as between the atoms. Most metals' empty p shells aren't projected on, so their neighbours' counts and shares take in part of that weight.", "These states are calculated without spin–orbit coupling, which would split Pt 5d.", "The remaining notes are on the crystal's structure and ground state.", "r²SCAN puts the magnetic metals Cr, Fe and Co too low in energy beside many of their compounds, so one that has been made can seem unstable, most of all where that element is among its competing phases.", "r²SCAN can give a metal moments that are too large, or that the real one lacks, and can choose the wrong order."], "structure": {"cell": {"a": 8.129, "b": 3.602, "c": 13.137, "beta": 97.17}, "sites": [["Co", "4i", 0.0912, 0, 0.2182], ["Ni", "4i", 0.0299, 0, 0.4086], ["Ni", "4i", 0.1517, 0, 0.0311], ["Ni", "4i", 0.3504, 0, 0.4702], ["Ni", "4i", 0.4097, 0, 0.2811], ["Ni", "4i", 0.4703, 0, 0.089], ["Pt", "4i", 0.2173, 0, 0.8471], ["Pt", "4i", 0.2826, 0, 0.6519]], "relaxed_in": "r²SCAN", "starting_structure": "a calculated one from the Alexandria database"}, "values": {"filled_shells": {"Co 3d": {"electrons_per_atom": 7.7, "centre_eV": -2.7, "lower_mark_eV": -5.2, "upper_mark_eV": -0.6}, "Ni 3d": {"electrons_per_atom": 8.8, "centre_eV": -2.24, "lower_mark_eV": -4.4, "upper_mark_eV": -0.8}, "Pt 5d": {"electrons_per_atom": 9.0, "centre_eV": -4.09, "lower_mark_eV": -6.0, "upper_mark_eV": -1.1}}, "states_at_the_fermi_level_per_eV_per_atom": 1.0, "mean_states_per_eV_per_atom_in_ranges_from_the_fermi_level": {"−1.5 to 0 eV": 1.56, "−0.3 to 0 eV": 0.92, "0 to 0.3 eV": 1.13, "0 to 1.5 eV": 0.73}, "shares_at_the_fermi_level_percent": {"Ni 3d": 65, "Co 3d": 15, "Pt 5d": 12, "the rest": 8}, "states_at_the_fermi_level_per_eV_per_atom_of_its_element": {"Co 3d": 1.18, "Ni 3d": 1.05, "Pt 5d": 0.46}}, "ground_state": {"method": "r²SCAN", "program": "our DFT code", "energy_above_hull_meV_per_atom": 25, "magnetic_order": "ferromagnetic"}, "notes_on_the_results": {"notes": ["Within 1.5 eV of the Fermi level the density of states, per eV and atom and averaged over about 0.1 eV, is highest (2.51) at the lower end of that range. Within 1.5 eV of the Fermi level it is lowest (0.31) at +1.45 eV."]}, "run_times": {"this_property": ["Our DFT code, r²SCAN single point with density of states (16 atoms, 363 k-points, 2,000-point k-mesh for the density of states, spin-polarised): 3.7 min on 16 vCPUs (AMD EPYC)."]}}